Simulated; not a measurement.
{"formula": "Sr2AgIn7", "space_group": "P-4m2", "property": "plasma frequency and Fermi velocity", "method": {"name": "r²SCAN", "program": "The DFT code and BoltzTraP2 26.3.1", "known_error": "In our tests on 28 metals, its plasma frequencies missed the measured ones by 13% in the median and were mostly too high, most of all in the magnets Fe and FeSn, at 1.7 and 2.6 times the measured."}, "notes": ["BoltzTraP2 interpolated the bands from 8932 irreducible k-points. The sums over the Fermi surface are at 300 K, without spin–orbit coupling. The plasma frequency is Drude's, unscreened. All electrons are taken to have one mean free path λ, which isn't calculated. Correlations that make electrons heavier are left out."], "structure": {"cell": {"a": 4.745, "c": 12.399}, "sites": [["Sr", "2g", 0, 0.5, 0.2394], ["Ag", "1a", 0, 0, 0], ["In", "1b", 0.5, 0.5, 0], ["In", "1c", 0.5, 0.5, 0.5], ["In", "1d", 0, 0, 0.5], ["In", "2g", 0, 0.5, 0.6429], ["In", "2g", 0, 0.5, 0.8694]], "relaxed_in": "r²SCAN", "starting_structure": "a calculated one from the Alexandria database"}, "values": {"plasma_frequency_eV": 4.24, "rms_fermi_velocity_1e5_m_per_s": 8.66, "resistivity_times_mean_free_path_1e-16_ohm_m2": 24.6, "lowest_plasma_frequency_eV": 2.05, "highest_plasma_frequency_eV": 4.98, "resistivity_times_mean_free_path_along_best_axis_1e-16_ohm_m2": 18.1, "resistivity_times_mean_free_path_along_worst_axis_1e-16_ohm_m2": 88.8}, "ground_state": {"method": "r²SCAN", "program": "dft", "energy_above_hull_meV_per_atom": 9, "magnetic_order": "none"}, "notes_on_the_results": {"notes": ["The plasma frequency is 4.98 eV in the ab plane and 2.05 along c, with a root mean square of 4.24. On their own k-mesh, these sums have 0.26 states per eV and atom at the Fermi level.", "The resistivity times λ is 18.1 × 10⁻¹⁶ Ω m² in the ab plane and 88.8 along c, with a harmonic mean of 24.6."]}, "run_times": {"this_property": ["r²SCAN single point with band energies (10 atoms, 196 k-points, bands at 40 k-points): 31 s on 4 vCPUs (AMD EPYC).", "r²SCAN single point with band energies, 17 runs (10 atoms, 196 k-points): from 15 s (bands at 84 k-points) to 91 s (bands at 1,786 k-points) on 16 vCPUs (AMD EPYC), summing to 14 min.", "BoltzTraP2, band interpolation and Boltzmann transport, 5 runs (10 atoms, 6 bands): from 5 s (84 irreducible k-points) to 17 s (1,245 irreducible k-points) on 4 vCPUs (AMD EPYC), summing to 44 s.", "BoltzTraP2, band interpolation and Boltzmann transport, 2 runs (10 atoms, 6 bands): 59 s (3,318 irreducible k-points) and 7.0 min (8,932 irreducible k-points) on 32 vCPUs (AMD EPYC).", "Together these used 8.1 vCPU-hours."]}}